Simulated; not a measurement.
{"formula": "HfCoSb", "space_group": "F-43m", "property": "relaxed structure and ground state", "method": {"name": "r²SCAN+rVV10", "program": "dft", "spin_orbit_shift_from": {"band gap": "r²SCAN+rVV10+SOC", "formation energy": "r²SCAN+rVV10+SOC"}, "in_general": "The crystal is relaxed with density functional theory in a plane-wave PAW code, using r²SCAN+rVV10, with spin. That is r²SCAN, a meta-GGA functional, with the nonlocal rVV10 term for dispersion forces. DFT starts from a learned potential's guess (PET-MAD or PET-OMat) where that lies near the starting structure, and from the starting structure too where the guess goes far. A few collinear magnetic orders are tried wherever a moment survives, and the relaxation keeps the starting symmetry unless such an order lowers it. All this is at 0 K, for perfectly ordered crystals, without zero-point energy, spin–orbit coupling or a Hubbard U.", "caveats": ["r²SCAN puts the magnetic metals Cr, Fe and Co too low in energy beside many of their compounds, so one that has been made can seem unstable, most of all where that element is among its competing phases. In our tests, the formation energies of CoSb, Co₂P, Zr₂Co, HfCo₂, FeGe, FeSi and Cr₃Si lay about 0.1 to 0.2 eV per atom above measured ones, but those of Pt's alloys with Cr or Fe (CrPt₃, FePt, FePt₃ and Fe₃Pt) lay about as far below.", "In tests, the formation energies of hafnium's oxides and nitrides differed by up to 0.07 eV per atom between programs that used the same functional."]}, "notes": ["r²SCAN puts the magnetic metals Cr, Fe and Co too low in energy beside many of their compounds, so one that has been made can seem unstable, most of all where that element is among its competing phases. In our tests, the formation energies of CoSb, Co₂P, Zr₂Co, HfCo₂, FeGe, FeSi and Cr₃Si lay about 0.1 to 0.2 eV per atom above measured ones, but those of Pt's alloys with Cr or Fe (CrPt₃, FePt, FePt₃ and Fe₃Pt) lay about as far below."], "structure": {"cell": {"a": 6.009}, "sites": [["Hf", "4a", 0, 0, 0], ["Co", "4c", 0.25, 0.25, 0.25], ["Sb", "4b", 0.5, 0.5, 0.5]], "relaxed_in": "r²SCAN+rVV10", "starting_structure": "a calculated one from the Open Quantum Materials Database", "before_relaxation": {"space_group": "F-43m", "cell": {"a": 6.026}, "sites": [["Hf", "4a", 0, 0, 0], ["Co", "4c", 0.25, 0.25, 0.25], ["Sb", "4b", 0.5, 0.5, 0.5]]}}, "values": {"volume_Å3_per_atom": 18.08, "density_g_per_cm3": 11.0, "formation_energy_eV_per_atom": -0.708, "cohesive_energy_eV_per_atom": 5.53, "band_gap_eV": 1.3, "least_direct_gap_eV": 2.06, "formation_energy_with_spin_orbit_eV_per_atom": -0.706, "band_gap_with_spin_orbit_eV": 1.28, "magnetic_order": "none"}, "notes_on_the_results": {"notes": ["Relaxed HfCoSb: space group F-43m, 3 atoms in the primitive cell, 18.08 Å³ per atom, 11.00 g/cm³", "Neighbours: Hf has 4 Co at 2.60 Å and 6 Sb at 3.00 Å. Co has 4 Sb at 2.60 Å and 4 Hf at 2.60 Å. Sb has 4 Co at 2.60 Å and 6 Hf at 3.00 Å.", "Formation energy: −0.708 eV per atom, from hcp Hf (space group P6_3/mmc), ferromagnetic fcc Co (space group Fm-3m, lower in r²SCAN+rVV10 than its usual form) and rhombohedral Sb (space group R-3m).", "Magnetism: no moments survive from a start with parallel spins.", "Band gap (r²SCAN+rVV10): 1.30 eV, indirect, from L to X. The least direct gap is 2.06 eV, at X.", "Band gap in r²SCAN+rVV10, with spin–orbit coupling: 1.28 eV, against 1.30 eV without it. With it the least direct gap is 2.02 eV.", "In r²SCAN+rVV10 the coupling raises the formation energy by 0.002 eV per atom, to −0.706."]}, "run_times": {"this_calculation": ["The learned potential PET-OMat, first guess at the structure, which DFT may not use (3 atoms): 12 s on 4 vCPUs (AMD EPYC).", "r²SCAN+rVV10 single point, 3 runs (3 atoms): from 4 s (9×9×9 k-mesh) to 5 s (6×6×6 k-mesh, spin-polarised) on 4 vCPUs (AMD EPYC), summing to 13 s.", "r²SCAN+rVV10 relaxation (3 atoms, 6×6×6 k-mesh, 4 steps): 5 s on 4 vCPUs (AMD EPYC).", "r²SCAN+rVV10 single point with band energies, 2 runs (3 atoms, 6×6×6 k-mesh): 3 s (bands at 23 k-points) and 4 s (bands at 47 k-points) on 4 vCPUs (AMD EPYC).", "r²SCAN+rVV10+SOC single point with band energies (3 atoms, 5×5×5 k-mesh, bands at 8 k-points): 6 s on 4 vCPUs (AMD EPYC).", "Together these used 2.9 vCPU-minutes."]}}